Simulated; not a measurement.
{"formula": "Sr3Ga3SbSi2O14", "space_group": "P321", "property": "point defect", "of": {"defect": "F on O's site", "site": ["O", "2d", "1/3", "2/3", 0.7812]}, "method": {"name": "r²SCAN supercell at one k-point, searched from several starting structures in PBEsol, corrected for its size, and set against HSE06's band edges", "program": "VASP 6.6.1, with our DFT code for the band edges and the permittivity, and pydefect 0.10.1 for the correction"}, "notes": ["Charges from +1 to −1 were calculated, in a supercell of 69 atoms whose images lie 9.7 Å apart. There, at one mean-value k-point, away from Γ, VASP relaxed twelve defect structures with PBEsol, and then, with r²SCAN, the best at each charge that the defect held. A relaxation stops, often at its first step in the second functional, once it is predicted to gain under 4 meV more in the first or 8 meV in the second, and that gain is counted. One that runs out of steps may have up to 50 meV left. The size correction (after Kumagai and Oba) uses a static permittivity of 10.7 to 16.2 by axis. Of three sites it is on the one that is lowest at a charge of +1, by 0.31 and 0.44 eV in PBEsol. Its other charges were started only there, and on another site its levels may differ.", "The remaining notes are on the crystal's structure and ground state.", "The gap in r²SCAN is typically 20 to 30% too narrow, by our tests."], "caution": "Some of these results are doubtful; see the notes after them.", "structure": {"cell": {"a": 8.286, "c": 5.091}, "sites": [["Sr", "3e", 0.4324, 0, 0], ["Ga", "3f", 0.7493, 0, 0.5], ["Sb", "1a", 0, 0, 0], ["Si", "2d", "1/3", "2/3", 0.4674], ["O", "2d", "1/3", "2/3", 0.7812], ["O", "6g", 0.094, 0.2223, 0.7711], ["O", "6g", 0.1681, 0.6952, 0.3348]], "relaxed_in": "r²SCAN", "starting_structure": "a calculated one from the Materials Cloud three-dimensional crystals database, as copied in the data set Massive Atomic Diversity"}, "values": {"host_band_gap_eV": 5.51, "stable_charges": null, "transition_levels": [{"charges": "+1/0", "above_valence_band_eV": null, "below_conduction_band_eV": null}, {"charges": "0/-1", "above_valence_band_eV": null, "below_conduction_band_eV": null}], "formation_energy_with_fermi_level_at_valence_band_top_eV": {"+1": -2.51, "0": null, "-1": 7.26}, "formation_energy_with_fermi_level_in_mid_gap_eV": 0.24, "growth_for_these_energies": {"favours_the_defect": "most", "chemical_potentials_from_elements_at_0_K_eV": {"F": -3.79, "O": -2.35}, "in_equilibrium_with": ["elemental Sb", "solid SrGa₂Si₂O₈ from the Materials Project", "solid SrF₂ from the Materials Project", "solid Ga₂O₃ from the Materials Project", "solid Ga₄Sb₂O₉ (structure by analogy)"]}, "unpaired_electrons": {"+1": 0, "0": 1, "-1": 0}}, "ground_state": {"method": "r²SCAN", "program": "our DFT code", "energy_above_hull_meV_per_atom": 0, "magnetic_order": "none"}, "notes_on_the_results": {"notes": ["Aligned by the mean electrostatic potential, HSE06's valence-band top lies 0.83 eV below r²SCAN's, and its conduction-band bottom 0.33 eV above r²SCAN's, whose gap is 4.35 eV with the supercell's settings. These values leave out spin–orbit coupling, which hardly changes the ground state's gap. Unless it is said below, a deep level stays put while those edges move, so its depth changes by that edge's shift.", "At a charge of +1, it has 1 Si at 1.66 Å, where O had 1 Si at 1.60 Å. At a charge of −1, it has 1 Si at 1.66 Å, where O had 1 Si at 1.60 Å, and one O atom has moved 1.0 Å towards the defect's site. At a charge of 0 the defect has the localised electron. 32% of its orbital is on one Sb, with 56% in all on six O nearby. The Sb's 6 bonds to O, of 1.98 Å, lengthen by between 0.06 and 0.21 Å.", "The following capture's numbers are only for information, and aren't settled, since the energy of one of its two charges isn't. At a charge of 0 the defect can capture a hole from the valence-band top, which frees 4.82 eV. The atoms then move, by 2.7 amu^½ Å in mass-weighted distance, and give 1.56 eV to phonons, so the emission peaks at 3.26 eV. Of that relaxation, 0.42 eV is the correction for the cell's size, mostly for the ions' polarisation beyond it. The motion and its forces are only those within the cell. By the forces that set off that motion, the phonons' mean energy is 64 meV, and so the Huang–Rhys factor is 24. That makes the band 0.74 eV wide at half its height in the cold, and 0.81 eV at 300 K. The two states' parabolas cross 1.7 eV up, which is the classical barrier to capture without light. Any error in HSE06's gap passes into these energies.", "At a charge of 0 the electron is loosely trapped. In our tests such ones came out up to 1.1 eV deeper than in HSE06, so that charge's energy and levels aren't settled.", "These numbers aren't settled, and are only for information. The charges that came out stable are +1, 0 and −1. With the Fermi level at the valence-band top, the formation energy came out at 2.30 eV at a charge of 0. A localised carrier's energy is from an orbital of the distorted cell without it, and moves with its band edge from r²SCAN to HSE06. Counted from the valence-band top, the runs put the level (+1/0) at 4.82 eV and the level (0/−1) at 4.96 eV.", "F₂ and O₂ are taken as no richer than at 1000 K and 1 bar, and all else is at 0 K. With the Fermi level less than 2.51 eV above the valence-band top its energy is below zero, so it would form until it had pushed the Fermi level back.", "Only the nearest neighbours are listed, so longer bonds may be left out. HSE06 often makes so wide a gap too narrow, by a few tenths of an eV or, in the widest, by over 2 eV, so levels may lie further from one edge or both than is given, and one just inside the true gap may be missed. The edges' error also passes into the formation energies of charged states, and of those with a shallow or localised carrier."], "on_the_method": {"known_error": "Twenty donors' levels were 0.15 eV from measured ones on average, but the seven deeper than 0.1 eV were 0.4 off and the worst 1.4; formation energies were 0.5 eV off for Schottky and Frenkel pairs, nearly all in halides, and a like calculation of neutral oxygen vacancies was 0.8 eV off."}}, "run_times": {"this_property": ["Our DFT code, r²SCAN single point (23 atoms, 36 k-points): 17 s on 4 vCPUs (AMD EPYC).", "Our DFT code, HSE06 single point with band energies (23 atoms, 36 k-points, bands at 2 k-points): 90 s on 16 vCPUs (AMD EPYC).", "Our DFT code, r²SCAN single point with band energies (23 atoms, 72 k-points, bands at 4 k-points): 17 s on 4 vCPUs (AMD EPYC).", "Our DFT code, r²SCAN DFPT Γ-point phonons, permittivity and Born charges with their ground state (23 atoms, 36 k-points, further k-points of its own for the field's response): 61 s on 16 vCPUs (AMD EPYC).", "pydefect, finite-size charge corrections, 14 runs: 2 to 3 s each on 4 vCPUs (Intel Xeon), summing to 30 s.", "Its runs, timed or not, include those on the perfect crystal, and any on an element, but not those behind its hull of competing phases."]}}